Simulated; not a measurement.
{"formula": "PbS", "space_group": "Fm-3m", "property": "Bader charges", "method": {"name": "r²SCAN+rVV10, with Bader's analysis of the density", "program": "our DFT code", "known_error": "In our tests on over 100 crystals, our DFT code's and VASP's mean charges of an element differed by 0.01 e in the median, and by about 0.3 e at most, in perchlorates, where our DFT code's match a calculation with all the electrons."}, "notes": ["A Bader charge is not an oxidation state: in a salt it's usually smaller, and in an alloy it also counts how the atoms share the space.", "Our own script averages the atoms' charges, and gives any maximum of the density on a bond between two like atoms of a non-metal or metalloid to those atoms.", "The values leave out spin–orbit coupling.", "The remaining notes are on the crystal's structure and ground state.", "The ground state's two gaps alone don't show whether spin–orbit coupling has inverted the bands.", "Without spin–orbit coupling, the gap in r²SCAN+rVV10 of a compound of Pb, Bi or Po can be far wider than the real one, as it is in PbTe and Bi₂Te₃.", "With spin–orbit coupling a gap in r²SCAN+rVV10 is usually too narrow, unless the bands are inverted, so it needn't be nearer the real one than the gap without."], "structure": {"cell": {"a": 5.941}, "sites": [["Pb", "4a", 0, 0, 0], ["S", "4b", 0.5, 0.5, 0.5]], "relaxed_in": "r²SCAN+rVV10", "starting_structure": "a measured one from the Crystallography Open Database"}, "values": {"mean_charges_e": {"Pb": 1.06, "S": -1.06}, "mean_basin_volumes_Å3": {"Pb": 24.4, "S": 28.1}}, "ground_state": {"method": "r²SCAN+rVV10", "program": "our DFT code", "energy_above_hull_meV_per_atom": 0, "magnetic_order": "none"}, "run_times": {"this_property": ["Our DFT code, r²SCAN+rVV10 single point with Bader charges (2 atoms, 9×9×9 k-mesh): 2 s on 4 vCPUs (AMD EPYC)."]}}